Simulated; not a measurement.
{"formula": "AuBe12", "space_group": "I4/mmm", "property": "orbital make-up of the electronic states", "method": {"name": "r²SCAN, with Löwdin's projections of the states", "program": "our DFT code", "known_error": "In our tests on 61 crystals, our DFT code and VASP agreed within 0.05 eV on a centre and 1 point on a share nine times in ten, but another choice of orbitals often changes a share by 10 to 60% of itself, and typically moves a centre by 0.1 eV, or by 0.3 for an early metal's d and 0.7 for a metal's p."}, "notes": ["Our DFT code projects the states on free atoms' orbitals, made orthogonal by Löwdin's method, and our own script averages over energy, so counts and shares are approximate.", "A shell's centre is the mean energy of the middle 80% of its filled states, over all its element's atoms, and its marks are the means around their 10% and 90% points. Its count includes its share of the bonds, so a formally empty shell has one too.", "Energies are from the Fermi level, and states are counted down to −12 eV. A shell may have gaps between its marks, so its centre is a mean and needn't be a level. Weight in a distant band can pull a mark far out, and the centre too.", "Densities of states are of both spins, and are converged to about 5%, except beside narrow peaks and in dips. Those at the Fermi level are averaged over about 0.1 eV, so beside a steep edge they take in its tail.", "These states are calculated without spin–orbit coupling, which would split Au 5d."], "caution": "Some of these results are doubtful; see the notes after them.", "structure": {"cell": {"a": 7.322, "c": 4.26}, "sites": [["Au", "2a", 0, 0, 0], ["Be", "8f", 0.25, 0.25, 0.25], ["Be", "8i", 0.352, 0, 0], ["Be", "8j", 0.2661, 0.5, 0]], "relaxed_in": "r²SCAN", "starting_structure": "a calculated one from the Materials Project"}, "values": {"filled_shells": {"Au 5d": {"electrons_per_atom": 9.4, "centre_eV": -6.55, "lower_mark_eV": -7.8, "upper_mark_eV": -4.3}}, "states_at_the_fermi_level_per_eV_per_atom": 0.23, "mean_states_per_eV_per_atom_in_ranges_from_the_fermi_level": {"−1.5 to 0 eV": 0.15, "−0.3 to 0 eV": 0.18, "0 to 0.3 eV": 0.28, "0 to 1.5 eV": 0.22}, "shares_at_the_fermi_level_percent": {"Au 5d": 7, "the rest": 93}, "states_at_the_fermi_level_per_eV_per_atom_of_its_element": {"Au 5d": 0.2}}, "ground_state": {"method": "r²SCAN", "program": "our DFT code", "energy_above_hull_meV_per_atom": 128, "magnetic_order": "none"}, "notes_on_the_results": {"notes": ["Within 1.5 eV of the Fermi level the density of states, per eV and atom and averaged over about 0.1 eV, is highest (0.30) at +0.15 eV. It stays above half of that from −0.33 to +1.08 eV. Within 1.5 eV of the Fermi level it is lowest (0.080) at the lower end of that range.", "The rest of the states lies in shells that aren't named, such as most elements' outer s, or in no orbital, as between the atoms. At the Fermi level it is so large that the named shells are a poor description. Most metals' empty p shells aren't projected on, so their neighbours' counts and shares take in part of that weight."]}, "run_times": {"this_property": ["Our DFT code, r²SCAN single point with density of states (13 atoms, 10×10×10 k-mesh, 18×18×18 k-mesh for the density of states): 11 s on 16 vCPUs (AMD EPYC)."]}}